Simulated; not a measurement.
{"formula": "Hf6FePt2", "space_group": "Amm2", "property": "Bader charges", "method": {"name": "r²SCAN, with Bader's analysis of the density", "program": "our DFT code", "known_error": "In our tests on over 100 crystals, our DFT code's and VASP's mean charges of an element differed by 0.01 e in the median, and by about 0.3 e at most, in perchlorates, where our DFT code's match a calculation with all the electrons."}, "notes": ["Sites are numbered by element in the order of the structure's list, and are given only where an element's atoms differ by 0.05 e or more.", "A Bader charge is not an oxidation state: in a salt it's usually smaller, and in an alloy it also counts how the atoms share the space.", "Our own script averages the atoms' charges, and gives any maximum of the density on a bond between two like atoms of a non-metal or metalloid to those atoms.", "Electrons between the atoms, as in an electride, count as an atom's unless the density has a maximum there.", "The values leave out spin–orbit coupling.", "The remaining notes are on the crystal's structure and ground state.", "r²SCAN puts the magnetic metals Cr, Fe and Co too low in energy beside many of their compounds, so one that has been made can seem unstable, most of all where that element is among its competing phases."], "values": {"mean_charges_e": {"Hf": 1.13, "Fe": -2.09, "Pt": -2.33}, "charges_of_unlike_sites_e": {"Hf1": 1.47, "Hf2": 0.82, "Hf3": 1.26, "Hf4": 0.98}, "mean_basin_volumes_Å3": {"Hf": 16.2, "Fe": 19.8, "Pt": 27.1}}, "structure": {"cell": {"a": 3.358, "b": 13.708, "c": 7.444}, "sites": [["Hf", "2a", 0, 0, 0], ["Hf", "2b", 0.5, 0, 0.3615], ["Hf", "4d", 0, 0.1931, 0.3586], ["Hf", "4e", 0.5, 0.1284, 0.6994], ["Fe", "2a", 0, 0, 0.6268], ["Pt", "4e", 0.5, 0.1619, 0.0645]], "relaxed_in": "r²SCAN", "starting_structure": "a calculated one from the Alexandria database"}, "ground_state": {"method": "r²SCAN", "program": "our DFT code", "energy_above_hull_meV_per_atom": 97, "magnetic_order": "none"}, "run_times": {"this_property": ["Our DFT code, r²SCAN single point with Bader charges (9 atoms, 512 k-points): 98 s on 4 vCPUs (AMD EPYC)."]}}